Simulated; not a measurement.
{"formula": "C6H4Cl3CsN2O3", "space_group": "P2_1/m", "property": "electric field gradients and quadrupole couplings", "method": {"name": "r²SCAN+rVV10", "program": "dft", "known_error": "In our tests on 74 crystals, 83 quadrupole couplings of various elements lay typically 10% from the measured ones, and within 25% four times in five, though small ones can be far off."}, "notes": ["The gradients are for atoms at rest. Vzz is the tensor's principal value of largest size. A coupling is the size of eQVzz/h, for the isotope's tabulated quadrupole moment Q (Stone, IAEA, INDC(NDS)-0833, 2021). A site's number counts its element's sites in the structure's order.", "Our tests had no ²H, and no ¹⁴N in a molecule. Where water or a CH₃, NH₃ or NH₄ group turns, a measured coupling is an average, and can be far smaller.", "The remaining notes are on the crystal's structure and ground state.", "The gap in r²SCAN+rVV10 is typically 20 to 30% too narrow, by our tests."], "caution": "Some of these results are doubtful; see the notes after them.", "values": {"sites": {"Cs": {"Vzz_1e21_V_per_m2": -3.5, "asymmetry": 0.46, "isotope": "133Cs", "quadrupole_coupling_size_MHz": 0.291, "highest_NQR_line_MHz": 0.061}, "C1": {"Vzz_1e21_V_per_m2": 3.64, "asymmetry": 0.14}, "C2": {"Vzz_1e21_V_per_m2": -2.18, "asymmetry": 0.76}, "C3": {"Vzz_1e21_V_per_m2": 2.29, "asymmetry": 0.71}, "C4": {"Vzz_1e21_V_per_m2": 3.34, "asymmetry": 0.04}, "C5": {"Vzz_1e21_V_per_m2": 3.75, "asymmetry": 0.2}, "C6": {"Vzz_1e21_V_per_m2": 2.32, "asymmetry": 0.74}, "O1": {"Vzz_1e21_V_per_m2": -13.9, "asymmetry": 0.82, "isotope": "17O", "quadrupole_coupling_size_MHz": 8.63, "highest_NQR_line_MHz": 2.35}, "O2": {"Vzz_1e21_V_per_m2": -12.8, "asymmetry": 0.43, "isotope": "17O", "quadrupole_coupling_size_MHz": 7.93, "highest_NQR_line_MHz": 2.3}, "N1": {"Vzz_1e21_V_per_m2": -7.54, "asymmetry": 0.32, "isotope": "14N", "quadrupole_coupling_size_MHz": 3.72, "highest_NQR_line_MHz": 3.09}, "N2": {"Vzz_1e21_V_per_m2": -7.98, "asymmetry": 0.31, "isotope": "14N", "quadrupole_coupling_size_MHz": 3.94, "highest_NQR_line_MHz": 3.26}, "H1": {"Vzz_1e21_V_per_m2": 3.45, "asymmetry": 0.16, "isotope": "2H", "quadrupole_coupling_size_MHz": 0.239, "highest_NQR_line_MHz": 0.189}, "H2": {"Vzz_1e21_V_per_m2": 3.67, "asymmetry": 0.2, "isotope": "2H", "quadrupole_coupling_size_MHz": 0.254, "highest_NQR_line_MHz": 0.203}, "H3": {"Vzz_1e21_V_per_m2": 3.62, "asymmetry": 0.14, "isotope": "2H", "quadrupole_coupling_size_MHz": 0.25, "highest_NQR_line_MHz": 0.196}, "Cl1": {"Vzz_1e21_V_per_m2": 35.2, "asymmetry": 0.14, "Vzz_axis": "towards a neighbouring C", "isotope": "35Cl", "quadrupole_coupling_size_MHz": 69.6, "highest_NQR_line_MHz": 34.9}, "Cl2": {"Vzz_1e21_V_per_m2": 36.2, "asymmetry": 0.08, "Vzz_axis": "towards a neighbouring C", "isotope": "35Cl", "quadrupole_coupling_size_MHz": 71.5, "highest_NQR_line_MHz": 35.8}, "Cl3": {"Vzz_1e21_V_per_m2": 34.8, "asymmetry": 0.06, "Vzz_axis": "towards a neighbouring C", "isotope": "35Cl", "quadrupole_coupling_size_MHz": 68.7, "highest_NQR_line_MHz": 34.4}}}, "structure": {"cell": {"a": 7.035, "b": 6.582, "c": 11.632, "beta": 102.79}, "sites": [["Cs", "2e", 0.2187, 0.25, 0.1242], ["C", "2e", 0.1309, 0.25, 0.8295], ["C", "2e", 0.2061, 0.25, 0.5296], ["C", "2e", 0.2324, 0.25, 0.7279], ["C", "2e", 0.4066, 0.25, 0.5409], ["C", "2e", 0.4327, 0.25, 0.7486], ["C", "2e", 0.5293, 0.25, 0.6549], ["O", "2e", 0.6716, 0.25, 0.1727], ["O", "4f", 0.0914, 0.0799, 0.8674], ["N", "2e", 0.1189, 0.25, 0.6193], ["N", "2e", 0.7237, 0.25, 0.6745], ["H", "2e", 0.801, 0.25, 0.6107], ["H", "2e", 0.8007, 0.25, 0.7585], ["H", "4f", 0.2481, 0.6326, 0.8364], ["Cl", "2e", 0.0499, 0.25, 0.3919], ["Cl", "2e", 0.5156, 0.25, 0.422], ["Cl", "2e", 0.5674, 0.25, 0.8937]], "relaxed_in": "r²SCAN+rVV10", "starting_structure": "a measured one from the Crystallography Open Database"}, "ground_state": {"method": "r²SCAN+rVV10", "program": "dft", "energy_above_hull_meV_per_atom": 229, "magnetic_order": "none"}, "notes_on_the_results": {"notes": ["By Löwdin's projections, Cl1's p orbital along the axis of Vzz holds 1.25 electrons, and the two across it 1.91 each on average; Cl2's p orbital along the axis of Vzz holds 1.24 electrons, and the two across it 1.92 each on average; Cl3's p orbital along the axis of Vzz holds 1.26 electrons, and the two across it 1.90 each on average. These counts move charge from anions to cations, so they compare only between sites with like neighbours, and to about 0.03 electron. In our tests such counts followed large changes of a gradient, but not always those of about 10%.", "Where the asymmetry is near 1, Vzz's sign and axis say little."]}, "run_times": {"this_property": ["r²SCAN+rVV10 single point with electric field gradients (38 atoms, 90 k-points): 15 s on 16 vCPUs (AMD EPYC).", "r²SCAN+rVV10 single point (38 atoms, 90 k-points): 22 s on 16 vCPUs (AMD EPYC).", "Together these used 9.9 vCPU-minutes."]}}